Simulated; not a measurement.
{"formula": "TlHgCl3", "space_group": "Pnma", "property": "dielectric response", "method": {"name": "r²SCAN perturbation theory for the field, and r²SCAN+rVV10 finite displacements for the vibrations, at 0 K", "program": "dft", "known_error": "In our tests against measurements, in r²SCAN, electronic permittivities of main-group and closed-shell compounds were typically 4% too high (65 crystals), and static ones under 20 were 4% off (85, mostly measured at room temperature)."}, "notes": ["The indices and the reflectance, at normal incidence, hold well below the gap and above the vibrations, and the polarisability is by Clausius and Mossotti's relation. A single permittivity is a mean over directions, and the single index and the reflectance follow from the mean electronic permittivity. The principal indices are listed lowest first, and the birefringence is their spread.", "Tensors have x along a and y in the plane of a and b, and a Born tensor is that of the atom at its site's listed position, with a row for each direction of the field. An element's sites are numbered in the structure's order.", "The listed frequencies are harmonic, at Γ and transverse, with each degenerate set given once. Stability away from Γ wasn't calculated.", "The values leave out spin–orbit coupling.", "The remaining notes are on the crystal's structure and ground state.", "Without spin–orbit coupling, the gap in r²SCAN+rVV10 of a halide of Tl or Pb is typically about 10% too narrow."], "structure": {"cell": {"a": 8.911, "b": 4.275, "c": 14.072}, "sites": [["Tl", "4c", 0.0601, 0.25, 0.1704], ["Hg", "4c", 0.3268, 0.25, 0.95], ["Cl", "4c", 0.2201, 0.25, 0.7909], ["Cl", "4c", 0.3441, 0.25, 0.5134], ["Cl", "4c", 0.4594, 0.25, 0.1044]], "relaxed_in": "r²SCAN+rVV10", "starting_structure": "a calculated one from the Materials Project"}, "values": {"static_permittivity": 16.7, "electronic_permittivity": 4.26, "ionic_permittivity": 12.5, "refractive_index": 2.06, "principal_refractive_indices": [2.016, 2.05, 2.121], "birefringence": 0.105, "reflectance_below_the_gap": 0.12, "electronic_polarisability_Å3_per_formula_unit": 16.6, "static_permittivity_tensor": [[17.8, 0, 0], [0, 20.5, 0], [0, 0, 11.9]], "electronic_permittivity_tensor": [[4.07, 0, 0], [0, 4.2, 0], [0, 0, 4.5]], "born_charges_e": [{"site": "Tl", "mean": 1.94, "tensor": [[1.88, 0, -0.03], [0, 1.8, 0], [0.25, 0, 2.15]]}, {"site": "Hg", "mean": 2.51, "tensor": [[2.4, 0, 0.18], [0, 2.75, 0], [0.24, 0, 2.38]]}, {"site": "Cl1", "mean": -1.4, "tensor": [[-1.4, 0, 0.15], [0, -1.26, 0], [0.04, 0, -1.55]]}, {"site": "Cl2", "mean": -1.71, "tensor": [[-1.41, 0, -0.31], [0, -2.12, 0], [-0.16, 0, -1.59]]}, {"site": "Cl3", "mean": -1.34, "tensor": [[-1.47, 0, -0.29], [0, -1.17, 0], [-0.15, 0, -1.38]]}], "infrared_active_frequencies_cm-1": [25, 33, 36, 45, 48, 53, 53, 69, 81, 87, 88, 98, 99, 129, 137, 145, 147, 152, 242, 245, 266, 281], "permittivity_that_each_adds": [0.0, 0.05, 0.3, 0.76, 0.27, 0.62, 0.22, 4.96, 3.08, 0.36, 0.81, 0.03, 0.03, 0.0, 0.18, 0.39, 0.1, 0.08, 0.0, 0.02, 0.17, 0.03], "other_optical_frequencies_cm-1": [22, 27, 28, 30, 32, 33, 35, 37, 37, 46, 55, 61, 71, 72, 80, 85, 87, 96, 97, 98, 111, 115, 116, 118, 118, 140, 144, 159, 168, 168, 169, 236, 236, 279, 285], "highest_polar_longitudinal_frequency_cm-1": 285}, "ground_state": {"method": "r²SCAN+rVV10", "program": "dft", "energy_above_hull_meV_per_atom": 0, "magnetic_order": "none"}, "notes_on_the_results": {"notes": ["Of the 12.5 that the ions add to the mean permittivity, 4.96 comes from the vibration at 69 cm⁻¹ (kinetic energy 81% Cl and 11% Hg) and 3.08 from that at 81 cm⁻¹ (71% Cl and 27% Hg). The lowest vibration that adds 0.1 or more is at 36 cm⁻¹ (79% Tl and 16% Hg), and adds 0.30. The polar vibrations' mean frequency, weighted by what each adds and taken over inverse squares, is 68 cm⁻¹.", "The lowest optical vibration's kinetic energy is 68% Hg, 21% Tl and 10% Cl, and the highest one's 82% Cl and 18% Hg.", "The structure's symmetry forbids piezoelectricity."]}, "run_times": {"this_property": ["r²SCAN+rVV10 finite-difference Γ-point phonons with their ground state (20 atoms, 36 k-points): 2.0 min on 16 vCPUs (AMD EPYC).", "r²SCAN DFPT permittivity and Born charges with their ground state (20 atoms, 36 k-points, further k-points of its own for the field's response): 20 s on 16 vCPUs (AMD EPYC).", "Together these used 37 vCPU-minutes."]}}